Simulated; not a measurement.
{"formula": "GaCr3S6", "space_group": "P3m1", "property": "orbital make-up of the electronic states", "method": {"name": "r²SCAN, with Löwdin's projections of the states", "program": "our DFT code", "known_error": "In our tests on 61 crystals, our DFT code and VASP agreed within 0.05 eV on a centre and 1 point on a share nine times in ten, but another choice of orbitals often changes a share by 10 to 60% of itself, and typically moves a centre by 0.1 eV, or by 0.3 for an early metal's d and 0.7 for a metal's p."}, "notes": ["Our DFT code projects the states on free atoms' orbitals, made orthogonal by Löwdin's method, and our own script averages over energy, so counts and shares are approximate.", "A shell's centre is the mean energy of the middle 80% of its filled states, over all its element's atoms, and its marks are the means around their 10% and 90% points. Its count includes its share of the bonds, so a formally empty shell has one too.", "Energies are from the Fermi level, and states are counted down to −17 eV. A shell may have gaps between its marks, so its centre is a mean and needn't be a level. Weight in a distant band can pull a mark far out, and the centre too.", "Densities of states are of both spins, and are converged to about 5%, except beside narrow peaks and in dips. Those at the Fermi level are averaged over about 0.1 eV, so beside a steep edge they take in its tail.", "The rest of the states lies in shells that aren't named, such as most elements' outer s, or in no orbital, as between the atoms. Most metals' empty p shells aren't projected on, so their neighbours' counts and shares take in part of that weight.", "The remaining notes are on the crystal's structure and ground state.", "r²SCAN can give a metal moments that are too large, or that the real one lacks, and can choose the wrong order."], "caution": "Some of these results are doubtful; see the notes after them.", "structure": {"cell": {"a": 7.043, "c": 17.171}, "sites": [["Ga", "1a", 0, 0, 0], ["Ga", "1a", 0, 0, 0.2554], ["Ga", "1b", "1/3", "2/3", 0.3374], ["Ga", "1c", "2/3", "1/3", 0.6774], ["Cr", "1a", 0, 0, 0.625], ["Cr", "1b", "1/3", "2/3", 0.9469], ["Cr", "1c", "2/3", "1/3", 0.2987], ["Cr", "3d", 0.1765, 0.8235, 0.7993], ["Cr", "3d", 0.5021, 0.4979, 0.1258], ["Cr", "3d", 0.8375, 0.1625, 0.4677], ["S", "1a", 0, 0, 0.3873], ["S", "1a", 0, 0, 0.8702], ["S", "1b", "1/3", "2/3", 0.2029], ["S", "1b", "1/3", "2/3", 0.7217], ["S", "1c", "2/3", "1/3", 0.0543], ["S", "1c", "2/3", "1/3", 0.5393], ["S", "3d", 0.1554, 0.8446, 0.5426], ["S", "3d", 0.1792, 0.8208, 0.0463], ["S", "3d", 0.4939, 0.5061, 0.8765], ["S", "3d", 0.5102, 0.4898, 0.3822], ["S", "3d", 0.8217, 0.1783, 0.2096], ["S", "3d", 0.8456, 0.1544, 0.7164]], "relaxed_in": "r²SCAN", "starting_structure": "a calculated one from the Materials Project"}, "values": {"filled_shells": {"Ga 4s": {"electrons_per_atom": 1.0, "centre_eV": -8.89, "lower_mark_eV": -14.6, "upper_mark_eV": -4.6}, "Ga 4p": {"electrons_per_atom": 1.6, "centre_eV": null, "lower_mark_eV": null, "upper_mark_eV": -2.7}, "Cr 3d": {"electrons_per_atom": 4.7, "centre_eV": -2.6, "lower_mark_eV": -5.9, "upper_mark_eV": -0.7}, "S 3p": {"electrons_per_atom": 4.6, "centre_eV": -3.53, "lower_mark_eV": -6.0, "upper_mark_eV": -1.3}}, "states_at_the_fermi_level_per_eV_per_atom": 0.063, "mean_states_per_eV_per_atom_in_ranges_from_the_fermi_level": {"−1.5 to 0 eV": 0.47, "−0.3 to 0 eV": 0.28, "0 to 0.3 eV": 0.052, "0 to 1.5 eV": 0.26}, "shares_at_the_fermi_level_percent": {"Cr 3d": 48, "S 3p": 46, "Ga 4s": 1, "Ga 4p": 1, "the rest": 4}, "states_at_the_fermi_level_per_eV_per_atom_of_its_element": {"Ga 4s": 0.004, "Ga 4p": 0.003, "Cr 3d": 0.1, "S 3p": 0.048}}, "ground_state": {"method": "r²SCAN", "program": "our DFT code", "energy_above_hull_meV_per_atom": 5, "magnetic_order": "ferrimagnetic", "kind_of_order_is_decided_in_this_method": false}, "notes_on_the_results": {"notes": ["Part of Ga 4p lies far down, among the s bands, which pull its lower mark down to −14.1 eV, and can pull its centre too, which comes out at −7.58 eV, so neither is given as a value.", "Averaged over about 0.1 eV, the curve that gives the ranges' means has 0.247 at its own Fermi level, so the figures at the Fermi level depend much on how the states are smeared and sampled.", "Within 1.5 eV of the Fermi level the density of states, per eV and atom and averaged over about 0.1 eV, is highest (0.88) at −1.45 eV. Within 1.5 eV of the Fermi level it is lowest (0.027) at +0.20 eV.", "The remaining notes are on the crystal's structure and ground state.", "The magnetic order is undecided, since the lowest states are too close to rank with confidence.", "The ground state's bands, in r²SCAN, touch or overlap only slightly, and that functional can close a real gap."]}, "run_times": {"this_property": ["Our DFT code, r²SCAN single point with density of states (40 atoms, 108 k-points, 484-point k-mesh for the density of states, spin-polarised): 10 min on 16 vCPUs (AMD EPYC)."]}}